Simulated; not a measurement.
{"formula": "KNaCa2Bi2", "space_group": "P4mm", "property": "electric field gradients and quadrupole couplings", "method": {"name": "r²SCAN+rVV10", "program": "dft", "known_error": "In our tests on 74 crystals, 83 quadrupole couplings of various elements lay typically 10% from the measured ones, and within 25% four times in five, though small ones can be far off."}, "notes": ["The gradients are for atoms at rest. Vzz is the tensor's principal value of largest size. A coupling is the size of eQVzz/h, for the isotope's tabulated quadrupole moment Q (Stone, IAEA, INDC(NDS)-0833, 2021, and for Bi arXiv:2503.19488). A site's number counts its element's sites in the structure's order. The gradients are calculated with harder PAW data than usual, which can change the gradients at elements other than Bi by about a tenth.", "Spin–orbit coupling is left out, which can move the gradients at and beside Bi. In our tests it moved some heavy elements' by next to nothing, and Bi's in Bi₂Se₃ by over half.", "The remaining notes are on the crystal's structure and ground state.", "Without spin–orbit coupling, the gap in r²SCAN+rVV10 of a compound of Pb, Bi or Po can be far wider than the real one, as it is in PbTe and Bi₂Te₃.", "With spin–orbit coupling a gap in r²SCAN+rVV10 is usually too narrow, so it needn't be nearer the real one than the gap without."], "structure": {"cell": {"a": 5.3, "c": 8.127}, "sites": [["K", "1a", 0, 0, 0], ["Na", "1b", 0.5, 0.5, 0.2567], ["Ca", "2c", 0.5, 0, 0.6344], ["Bi", "1a", 0, 0, 0.4196], ["Bi", "1b", 0.5, 0.5, 0.8576]], "relaxed_in": "r²SCAN+rVV10", "starting_structure": "a calculated one from the Open Quantum Materials Database"}, "values": {"sites": {"K": {"Vzz_1e21_V_per_m2": -0.12, "asymmetry": 0.0, "isotope": "39K", "quadrupole_coupling_size_MHz": 0.175, "highest_NQR_line_MHz": 0.087}, "Na": {"Vzz_1e21_V_per_m2": -0.47, "asymmetry": 0.0, "isotope": "23Na", "quadrupole_coupling_size_MHz": 1.18, "highest_NQR_line_MHz": 0.59}, "Ca": {"Vzz_1e21_V_per_m2": 0.95, "asymmetry": 0.38, "isotope": "43Ca", "quadrupole_coupling_size_MHz": 0.937, "highest_NQR_line_MHz": 0.198}, "Bi1": {"Vzz_1e21_V_per_m2": 0.8, "asymmetry": 0.0, "Vzz_axis": "along c (towards a neighbouring K)", "isotope": "209Bi", "quadrupole_coupling_size_MHz": 8.2, "highest_NQR_line_MHz": 1.37}, "Bi2": {"Vzz_1e21_V_per_m2": 14.4, "asymmetry": 0.0, "Vzz_axis": "along c (towards a neighbouring Na)", "isotope": "209Bi", "quadrupole_coupling_size_MHz": 147, "highest_NQR_line_MHz": 24.5}}}, "ground_state": {"method": "r²SCAN+rVV10", "program": "dft", "energy_above_hull_meV_per_atom": 74, "magnetic_order": "none"}, "notes_on_the_results": {"notes": ["By Löwdin's projections, Bi1's p orbital along the axis of Vzz holds 1.45 electrons, and the two across it 1.48 each on average; Bi2's p orbital along the axis of Vzz holds 1.46 electrons, and the two across it 1.50 each on average. These counts move charge from anions to cations, so they compare only between sites with like neighbours, and to about 0.03 electron. In our tests an imbalance of under 0.2 electron followed the gradient poorly."]}, "run_times": {"this_property": ["r²SCAN+rVV10 single point with electric field gradients (6 atoms, 150 k-points, 800 eV cutoff): 38 s on 4 vCPUs (Intel Xeon).", "r²SCAN+rVV10 single point (6 atoms, 150 k-points): 17 s on 4 vCPUs (Intel Xeon).", "Together these used 3.7 vCPU-minutes."]}}